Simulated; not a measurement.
{"formula": "Sr3MgNb2O9", "space_group": "P-3m1", "property": "infrared spectrum", "method": {"name": "r²SCAN, from the harmonic vibrations at Γ and the Born charges", "program": "dft", "known_error": "In our tests of r²SCAN on 200 measured infrared and Raman lines of 41 crystals, half of the frequencies were within 1.6% and nine in ten within 7%, soft ones worst, but no intensity was compared with a measurement."}, "notes": ["By symmetry, the optical modes are 4A1g + 5Eg, seen in Raman spectra alone; 7A2u + 9Eu, seen in infrared spectra alone; and 2A1u + A2g, seen in neither.", "Only a few kinds of bond are examined in naming a mode's motion, so it may also stretch others.", "The lines are at their harmonic, transverse frequencies, and a negative one is imaginary. Stability away from Γ wasn't calculated. Intensities are areas, averaged over directions and for a mole of the formula as it's written. A relative one has the largest as 100, and is null where symmetry forbids the line. Brackets give the direction of the field that is absorbed. Only the main shares of the kinetic energy are given.", "The remaining notes are on the crystal's structure and ground state.", "In a wide-gap oxide of Ti, V, Nb, Ta, Mo or W, the gap in r²SCAN is typically 0 to 15% below the measured edge of absorption, by our tests."], "caution": "Some of these results are doubtful; see the notes after them.", "structure": {"cell": {"a": 5.66, "c": 6.948}, "sites": [["Sr", "1a", 0, 0, 0], ["Sr", "2d", "1/3", "2/3", 0.3323], ["Mg", "1b", 0, 0, 0.5], ["Nb", "2d", "1/3", "2/3", 0.8189], ["O", "3e", 0.5, 0, 0], ["O", "6i", 0.169, 0.831, 0.6717]], "relaxed_in": "r²SCAN", "starting_structure": "a calculated one, made by putting other elements into a structure from the Materials Project or the Crystallography Open Database and relaxing it with the learned potential PET-OMat"}, "values": {"infrared_active_lines": 16, "strongest_line_cm-1": null, "as_calculated_for_the_unstable_structure": {"strongest_line_cm-1": 237, "its_intensity_km_per_mol": 3794, "total_intensity_km_per_mol": 17766, "highest_polar_longitudinal_frequency_cm-1": 856, "lines": [{"frequency_cm-1": -40, "symmetry": "A1u", "relative_intensity": null, "raman_active": false, "kinetic_energy": "O 100%"}, {"frequency_cm-1": 15, "symmetry": "A2g", "relative_intensity": null, "raman_active": false, "kinetic_energy": "O 100%"}, {"frequency_cm-1": 26, "symmetry": "Eu (⊥ c)", "relative_intensity": 0, "raman_active": false, "kinetic_energy": "O 98%"}, {"frequency_cm-1": 76, "symmetry": "Eg", "relative_intensity": null, "raman_active": true, "kinetic_energy": "O 76%, Nb 15%"}, {"frequency_cm-1": 91, "symmetry": "Eu (⊥ c)", "relative_intensity": 78, "raman_active": false, "kinetic_energy": "Sr 50%, O 43%"}, {"frequency_cm-1": 93, "symmetry": "A2u (∥ c)", "relative_intensity": 5, "raman_active": false, "kinetic_energy": "Sr 94%"}, {"frequency_cm-1": 95, "symmetry": "Eg", "relative_intensity": null, "raman_active": true, "kinetic_energy": "Sr 88%"}, {"frequency_cm-1": 97, "symmetry": "A1g", "relative_intensity": null, "raman_active": true, "kinetic_energy": "Sr 94%"}, {"frequency_cm-1": 101, "symmetry": "A2u (∥ c)", "relative_intensity": 22, "raman_active": false, "kinetic_energy": "Sr 55%, O 32%"}, {"frequency_cm-1": 106, "symmetry": "Eu (⊥ c)", "relative_intensity": 4, "raman_active": false, "kinetic_energy": "Sr 96%"}, {"frequency_cm-1": 198, "symmetry": "Eu (⊥ c)", "relative_intensity": 27, "raman_active": false, "kinetic_energy": "O 84%"}, {"frequency_cm-1": 205, "symmetry": "A1u", "relative_intensity": null, "raman_active": false, "kinetic_energy": "O 100%"}, {"frequency_cm-1": 237, "symmetry": "Eu (⊥ c)", "relative_intensity": 100, "raman_active": false, "kinetic_energy": "O 54%, Nb 39%"}, {"frequency_cm-1": 279, "symmetry": "A1g", "relative_intensity": null, "raman_active": true, "kinetic_energy": "Nb 72%, O 25%"}, {"frequency_cm-1": 287, "symmetry": "A2u (∥ c)", "relative_intensity": 56, "raman_active": false, "kinetic_energy": "O 47%, Nb 41%"}, {"frequency_cm-1": 292, "symmetry": "Eg", "relative_intensity": null, "raman_active": true, "kinetic_energy": "Nb 64%, O 35%"}, {"frequency_cm-1": 364, "symmetry": "A2u (∥ c)", "relative_intensity": 3, "raman_active": false, "kinetic_energy": "Mg 67%, O 26%"}, {"frequency_cm-1": 372, "symmetry": "Eu (⊥ c)", "relative_intensity": 6, "raman_active": false, "kinetic_energy": "Mg 76%, O 19%", "motion": "stretches Mg–O"}, {"frequency_cm-1": 384, "symmetry": "Eg", "relative_intensity": null, "raman_active": true, "kinetic_energy": "O 86%"}, {"frequency_cm-1": 407, "symmetry": "Eu (⊥ c)", "relative_intensity": 2, "raman_active": false, "kinetic_energy": "O 82%, Mg 16%"}, {"frequency_cm-1": 434, "symmetry": "A1g", "relative_intensity": null, "raman_active": true, "kinetic_energy": "O 80%, Nb 17%"}, {"frequency_cm-1": 439, "symmetry": "A2u (∥ c)", "relative_intensity": 3, "raman_active": false, "kinetic_energy": "O 76%, Mg 20%"}, {"frequency_cm-1": 549, "symmetry": "Eu (⊥ c)", "relative_intensity": 45, "raman_active": false, "kinetic_energy": "O 100%", "motion": "stretches Nb–O"}, {"frequency_cm-1": 630, "symmetry": "Eg", "relative_intensity": null, "raman_active": true, "kinetic_energy": "O 91%", "motion": "stretches Nb–O"}, {"frequency_cm-1": 632, "symmetry": "A2u (∥ c)", "relative_intensity": 54, "raman_active": false, "kinetic_energy": "O 93%", "motion": "stretches Nb–O"}, {"frequency_cm-1": 683, "symmetry": "Eu (⊥ c)", "relative_intensity": 63, "raman_active": false, "kinetic_energy": "O 94%", "motion": "stretches Nb–O and Mg–O"}, {"frequency_cm-1": 847, "symmetry": "A1g", "relative_intensity": null, "raman_active": true, "kinetic_energy": "O 95%", "motion": "stretches Nb–O"}, {"frequency_cm-1": 854, "symmetry": "A2u (∥ c)", "relative_intensity": 0, "raman_active": false, "kinetic_energy": "O 99%", "motion": "stretches Nb–O"}]}}, "ground_state": {"method": "r²SCAN", "program": "dft", "energy_above_hull_meV_per_atom": 11, "magnetic_order": "none"}, "notes_on_the_results": {"notes": ["No line or strength counts as a value, since the structure is unstable.", "The Born charges, as means over directions and each element's atoms, are 2.55 for Sr, 2.76 for Mg, 6.53 for Nb and −2.61 for O. A line's dipole needn't follow from the mean Born charges, since their principal values run from 1.89 to 2.85 for Sr and from −5.19 to −1.67 for O.", "An imaginary frequency means that in r²SCAN the crystal would distort along that vibration. Moving the atoms along the vibration at 40i cm⁻¹ would lower the space group to P321.", "The remaining notes are on the crystal's structure and ground state.", "The crystal lies 11 meV per atom above another structure of this formula, one from our own calculations in space group P-3c1."]}, "run_times": {"this_property": ["r²SCAN DFPT Γ-point phonons, permittivity and Born charges with their ground state (15 atoms, 4×4×4 k-mesh, further k-points of its own for the field's response): 31 s on 16 vCPUs (AMD EPYC).", "r²SCAN DFPT Γ-point phonons with their ground state (15 atoms, 243 k-points): 55 s on 16 vCPUs (AMD EPYC).", "Together these used 23 vCPU-minutes."]}}